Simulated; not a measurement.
{"formula": "Pb3Cr2(PO4)4", "space_group": "P2_1/c", "property": "Bader charges", "method": {"name": "r²SCAN+U (U = 1 eV on Cr), with Bader's analysis of the density", "program": "our DFT code", "known_error": "In our tests on over 100 crystals, our DFT code's and VASP's mean charges of an element differed by 0.01 e in the median, and by about 0.3 e at most, in perchlorates, where our DFT code's match a calculation with all the electrons."}, "notes": ["A Bader charge is not an oxidation state: in a salt it's usually smaller, and in an alloy it also counts how the atoms share the space.", "Our own script averages the atoms' charges, and gives any maximum of the density on a bond between two like atoms of a non-metal or metalloid to those atoms.", "The values leave out spin–orbit coupling.", "The remaining notes are on the crystal's structure and ground state.", "In our tests on oxides, the gap in r²SCAN with a U missed measured ones by 0.5 eV on average, and was about as often too wide as too narrow.", "r²SCAN+U can choose the wrong magnetic order, or give one to a crystal that really has none."], "values": {"mean_charges_e": {"Pb": 1.52, "Cr": 2.01, "P": 3.87, "O": -1.5}, "mean_basin_volumes_Å3": {"Pb": 23.3, "Cr": 7.8, "P": 2.8, "O": 14.5}}, "structure": {"cell": {"a": 8.97, "b": 9.004, "c": 9.311, "beta": 116.79}, "sites": [["Pb", "2a", 0, 0, 0], ["Pb", "4e", 0.2996, 0.2069, 0.5289], ["Cr", "4e", 0.248, 0.631, 0.2447], ["P", "4e", 0.0193, 0.6381, 0.8441], ["P", "4e", 0.4251, 0.5894, 0.6403], ["O", "4e", 0.0803, 0.0033, 0.7574], ["O", "4e", 0.0939, 0.7053, 0.7371], ["O", "4e", 0.1001, 0.2478, 0.6343], ["O", "4e", 0.1563, 0.5894, 0.0086], ["O", "4e", 0.3133, 0.0428, 0.1281], ["O", "4e", 0.3881, 0.0461, 0.7592], ["O", "4e", 0.3914, 0.6507, 0.4764], ["O", "4e", 0.4096, 0.7171, 0.7439]], "relaxed_in": "r²SCAN+U (U = 1 eV on Cr)", "starting_structure": "a measured one from the Crystallography Open Database"}, "ground_state": {"method": "r²SCAN+U", "program": "our DFT code", "energy_above_hull_meV_per_atom": 0, "magnetic_order": "antiferromagnetic"}, "run_times": {"this_property": ["Our DFT code, r²SCAN+U single point with Bader charges (50 atoms, 60 k-points, spin-polarised): 2.2 min on 16 vCPUs (AMD EPYC)."]}}